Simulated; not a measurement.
{"formula": "AgGaSe2", "space_group": "I-42d", "property": "band gap", "method": {"name": "HSE06, without phonons or spin–orbit coupling, but for the values that name the coupling", "program": "dft", "known_error": "In our tests on 80 compounds of Cu or Ag, HSE06 missed the measured gap by 0.35 eV on average, and was usually too narrow."}, "values": {"band_gap_eV": 1.4, "gap_type": "direct", "valence_top_at": "Γ", "conduction_bottom_at": "Γ", "least_direct_gap_eV": 1.4, "band_gap_with_spin_orbit_eV": 1.36}, "measured": ["The measured band gap is 1.83 eV, at 10 K, by photoluminescence of free excitons, on a polycrystal, taken here to be of the form with space group I-42d (Nagaoka et al., Memoirs of the Faculty of Engineering, University of Miyazaki, 2010).", "A measured gap includes the effects of vibrations and of spin–orbit coupling, which usually narrow it, and an optical one is lower again by the exciton's binding. Where the gap is indirect, a value that isn't said to be direct or indirect may be the lowest direct gap.", "Measured: band gap 1.83 eV.", "Measured: band gap 1.8 eV (powder, optical band gap).", "Measured: band gap 1.8 eV (chalcopyrite, 298 K).", "Measured: band gap 1.7 eV (optical absorption edge)."], "structure": {"cell": {"a": 6.016, "c": 10.995}, "sites": [["Ag", "4a", 0, 0, 0], ["Ga", "4b", 0, 0, 0.5], ["Se", "8d", 0.2823, 0.25, 0.125]], "relaxed_in": "r²SCAN", "starting_structure": "a measured one from the Crystallography Open Database"}, "ground_state": {"method": "r²SCAN", "program": "dft", "energy_above_hull_meV_per_atom": 0, "band_gap_eV": 0.84, "magnetic_order": "none"}, "notes_on_the_results": {"notes": ["The gap with spin–orbit coupling is HSE06's, less the 0.04 eV that the coupling takes from the gap in r²SCAN on this structure."]}, "run_times": {"this_property": ["HSE06 single point with band energies (8 atoms, 75 k-points, bands at 2 k-points): 69 s on 16 vCPUs (AMD EPYC).", "r²SCAN+SOC single point with band energies (8 atoms, 75 k-points, with a search for the band edges): 3.2 min on 16 vCPUs (Intel Xeon).", "Together these used 70 vCPU-minutes.", "Of these, the runs added for a study of the band edges with spin–orbit coupling used 51 vCPU-minutes."]}}